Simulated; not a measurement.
{"formula": "Ti4Ni2O", "space_group": "Fd-3m", "property": "dilute substitutional solute", "of": {"solute": "V"}, "method": {"name": "r²SCAN supercell, relaxed in a fixed cell and corrected for its strain", "program": "dft", "known_error": "In pure non-magnetic metals, plain r²SCAN missed 22 measured heats of solution by 0.13 eV on average and up to 0.5, 32 changes of volume by 0.6 Å³ and up to 3.8, with transition metals' the worst, and 18 bindings with a vacancy by 0.07 eV and up to 0.2, and all three heats at saturation were 0.3 to 0.7 eV too high; no compound was checked; no magnet was checked in this functional."}, "notes": ["One atom of V took the place of one of Ti or Ni or O in a ferromagnetic supercell of 112 atoms that repeats every 11.3 Å, and the atoms were relaxed in the fixed cell. Each of four unlike sites was calculated.", "An element's sites are numbered in the order in which the structure lists them.", "The remaining notes are on the crystal's structure and ground state.", "r²SCAN can give a metal moments that are too large, or that the real one lacks, and can choose the wrong order."], "caution": "Some of these results are doubtful; see the notes after them.", "structure": {"origin_choice": 2, "cell": {"a": 11.285}, "sites": [["Ti", "16c", 0, 0, 0], ["Ti", "48f", 0.4416, 0.125, 0.125], ["Ni", "32e", 0.207, 0.207, 0.207], ["O", "16d", 0.5, 0.5, 0.5]], "relaxed_in": "r²SCAN", "starting_structure": "a measured one from the Crystallography Open Database"}, "values": {"replaces": "Ti", "site": ["Ti", "16c", 0, 0, 0], "heat_of_solution_from_its_element_eV": -0.24, "chemical_potential_of_the_replaced_atom_for_that_heat_from_its_element_eV": -0.5, "heat_of_solution_at_saturation_eV": -0.16, "change_of_volume_Å3_per_solute_atom": -3.4, "solute_moment_μB": 0.5}, "ground_state": {"method": "r²SCAN", "program": "dft", "energy_above_hull_meV_per_atom": 0, "magnetic_order": "ferromagnetic"}, "notes_on_the_results": {"notes": ["Those differ slightly, which adds to the error of any difference between the runs, and can by itself fail a check.", "Its heat of solution on Ti1 is −0.24 eV, counted from bcc V (space group Im-3m), so dissolving it gives off heat. That is for the growth of the host that favours the solute most, with a chemical potential, counted from the element at 0 K, of −0.50 eV for Ti, in equilibrium with solid TiNi₃ from the Materials Project and solid TiO from the Materials Project. The heat would be −0.02 eV on Ni, 0.16 eV on Ti2 and 3.44 eV on O, in the growth that favours each. So those differences needn't be site preferences. The V prefers the site of Ti1 to that of Ni by 0.71 eV where the host is grown poorest in Ti, the site of Ni to that of Ti1 by 0.25 eV where it is poorest in Ni, and the site of Ni to that of Ti1 by 0.18 eV where it is poorest in O. At saturation the heat on Ti1 is −0.16 eV, with chemical potentials, counted from the elements at 0 K, of −0.08 eV for V and −0.50 eV for Ti, in equilibrium with solid TiNi₃ from the Materials Project, solid V₃Ni from the Materials Project and solid TiO from the Materials Project. With little or no cost even then, it may dissolve far beyond the dilute limit, or form a compound that isn't listed.", "With the V on Ti1, relaxing moves the nearest atoms: 6 Ni by 0.04 Å inwards. The V stays on the site, and as nearest neighbours has 6 Ni at 2.40 Å. By the cell's stress and the host's bulk modulus, each atom of V would shrink the crystal by 3.4 Å³, or 26% of a mean atom's volume. The V has a moment of 0.50 μB, along the host's. It changes the crystal's net moment by +0.37 μB.", "On Ni the V would change the volume by +2.4 Å³, has a moment of 0.99 μB against the host's, and has 9 Ti at 2.53 to 2.88 Å and 3 Ni at 2.63 Å. On Ti2 it would change the volume by −2.7 Å³, has a moment of 1.38 μB along the host's, and has 2 O at 2.10 Å. On O it would change the volume by +12.2 Å³, has next to no moment, and has 6 Ti at 2.34 Å.", "No site between the atoms was calculated. Each cell was relaxed again after the V had been pushed 0.3 Å off its place, so that no symmetry could hold it. That relaxation didn't finish for the lone V on Ti2 and the lone V on O. A lower form may still have been missed. Zero-point motion and the entropy of vibrations are left out."]}, "run_times": {"this_property": ["Choice of a supercell, 2 runs: 1 to 2 s each on 16 vCPUs (Intel Xeon).", "r²SCAN single point (28 atoms, 500 k-points, spin-polarised): 31 s on 16 vCPUs (AMD EPYC).", "r²SCAN single point, 13 runs (spin-polarised): from 29 s (28 atoms, 500 k-points) to 15 min (112 atoms, 5×5×5 k-mesh) on 16 vCPUs (AMD EPYC), summing to 53 min.", "r²SCAN single point (112 atoms, 5×5×5 k-mesh, spin-polarised): 8.2 min on 32 vCPUs (AMD EPYC).", "r²SCAN relaxation in a fixed cell, 8 runs (112 atoms, 3×3×3 k-mesh, spin-polarised): from 1.9 min to 7.8 min (both of those: 5 steps) on 16 vCPUs (AMD EPYC), summing to 36 min.", "r²SCAN relaxation in a fixed cell, 2 runs (112 atoms, 3×3×3 k-mesh, spin-polarised, 5 steps): 8.0 to 8.7 h each on 16 vCPUs (AMD EPYC).", "r²SCAN relaxation in a fixed cell, unfinished, 2 runs (112 atoms, 3×3×3 k-mesh, spin-polarised): 9.2 h each on 16 vCPUs (AMD EPYC).", "Together these used 592 vCPU-hours.", "Its runs, timed or not, include those on the perfect crystal, but not any shared ones behind its elements' energies and its competing phases."]}}